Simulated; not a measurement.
{"material": "amorphous SiO₂/largely crystalline HfO₂ with an oxide layer of 75% Po and 25% In", "family": "dipole layers between amorphous silica and largely crystalline hafnia", "design": {"dopant": "Po", "codopant": "In", "share": 25}, "added_cations_1e14_per_cm2": {"In": 1.81, "Po": 5.44}, "method": "Learned potentials made this structure. NEP89 quenched the two films, and PET-MAD relaxed them, and then, with every mass set to 25 u, melted the middle of the stack at 5000 K, held it at 3200 K for 4.5 ps, cooled it to 1400 K in 9 ps and then to 100 K, and relaxed it. r²SCAN at 500 eV (PAW, Γ point, dipole correction) then relaxed it for up to 12 steps, towards 0.12 eV/Å. Atoms tagged 0 stayed where the potentials put them, and those tagged 2 moved as one body. The undoped stacks' and crystalline oxides' values were calculated beforehand in the DFT code, with the same PAW files. A threshold shift is the vacuum step of a blank, which is the same stack with a layer of HfO₂, less this stack's.", "check_against_measurements": "This method missed its check: for six elements, differences between mean shifts were 0.32 V off, where 0.25 was allowed and predicting no change gives 0.44. That supports a large change's direction, and not its size. The other quantities are unchecked. No measured shift was compared for In. No measured shift was compared for Po.", "limits": "There is no silicon channel, gate metal or fixed charge, and the layer was put at the interface by hand. The potentials have no explicit long-range electrostatics. PET-MAD's energies favour large dipoles more than r²SCAN's do, so it probably exaggerates differences between layers. The slab's free faces can set its gap. The melt's height is fixed by an assumed volume for each oxide, which the added thickness mostly repeats.", "note": "This is one small glass. Its step scatters from glass to glass by 0.6 to 1.2 V, depending on the layer, so only the mean of many is a prediction. A state's shares are as the DFT code divides it among the atoms, and another division would give other shares.", "zero_of_the_shifts": "The blank only adds HfO₂ to HfO₂, which should shift nothing, yet its vacuum step lies 0.26 ± 0.05 V from that of the stack with no layer, for an unknown cause. So the zero of these shifts is unsure by about that much, and those from the blank were mostly more negative than the measured ones.", "threshold_shift_of_all_cells_V": {"mean": -0.716, "standard_error": 0.068, "cells": 125, "mean_from_the_stack_with_no_layer": -0.455}, "r2SCAN": {"vacuum_step_hafnia_less_silica_eV": -0.912, "slab_gap_eV": 2.652, "highest_filled_state_shares": {"O": 0.95, "Si": 0.0, "Hf": 0.03, "Po": 0.0, "In": 0.01}, "lowest_empty_state_shares": {"O": 0.47, "Si": 0.0, "Hf": 0.04, "Po": 0.19, "In": 0.3}, "threshold_shift_V": -0.063, "largest_force_left_eV_per_angstrom": 0.883, "dopants": {"In": {"effective_coordination_number": 4.4, "oxygen_bond_angstrom": 2.099, "share_of_its_oxygens_on_Si": 0.11, "share_of_its_oxygens_on_Hf": 0.67}, "Po": {"effective_coordination_number": 3.42, "oxygen_bond_angstrom": 2.078, "share_of_its_oxygens_on_Si": 0.32, "share_of_its_oxygens_on_Hf": 0.47}}, "Si_O_Si_bridges": 44, "oxygens_on_one_Si": 8, "O_O_bonds": 0}, "structure_from_the_learned_potentials": {"cell_angstrom": [10.5, 10.5, 30.0], "elements": "O O O O O O Si O Si Si Si O O O O O Si Si Si O O O O O O Si Si Si O O O Si O O O O Si O O O O Si O O O O Si Si O O Si Si O O Si O O O O O Si Si Si Si O O O Si O O O Si O O Hf O O Hf O Hf O O O Hf O Hf O O O O Hf O Hf Hf Hf Hf O O O O O O Hf O O O Hf O Hf O O O O Hf O O Hf Hf O O O Hf O O Hf O Hf O O O Hf Hf O O O Hf Hf O O O O Hf O O O O O O Po O O O O O In O O Po Po Po Po O In O O Po O", "tags": "10111001101101000101001001100010000101111001000010001111001111100101010121112212222122111221211121121122211112112222121221122112211122122111222111111111111111111111111", "positions_angstrom": [[7.775, 2.613, 10.034], [5.072, 6.774, 6.71], [5.768, 5.857, 10.031], [8.066, 4.356, 11.969], [1.475, 8.224, 12.042], [7.881, 7.636, 6.373], [1.552, 8.604, 6.715], [5.814, 8.29, 11.074], [4.194, 5.516, 10.027], [4.148, 9.952, 6.548], [8.308, 0.055, 11.893], [3.454, 6.76, 10.785], [2.979, 3.093, 6.617], [6.391, 0.861, 17.616], [3.766, 5.393, 8.44], [9.77, 1.144, 8.804], [4.413, 2.364, 6.848], [5.717, 8.991, 12.536], [8.202, 1.289, 9.208], [3.965, 4.174, 10.919], [1.189, 4.68, 8.199], [5.832, 3.13, 6.54], [1.887, 0.224, 12.355], [2.469, 7.542, 7.58], [9.342, 5.638, 5.652], [1.928, 6.835, 11.336], [3.434, 0.637, 12.093], [9.357, 4.074, 6.098], [6.7, 7.83, 8.564], [0.802, 9.751, 7.579], [1.077, 6.707, 9.984], [0.252, 5.694, 9.06], [4.373, 0.968, 6.0], [9.897, 6.681, 8.059], [2.63, 5.498, 6.117], [8.015, 6.836, 10.724], [3.447, 0.871, 9.002], [8.275, 1.63, 12.373], [0.69, 9.846, 10.142], [5.957, 2.846, 11.991], [0.993, 3.329, 18.692], [7.42, 2.819, 6.82], [1.883, 1.278, 8.818], [4.444, 4.399, 13.634], [0.444, 3.66, 6.01], [4.423, 2.023, 8.437], [1.805, 4.212, 6.742], [0.62, 0.262, 8.818], [7.17, 9.732, 12.688], [3.784, 10.035, 8.14], [9.432, 7.019, 6.519], [6.34, 7.835, 6.987], [3.775, 0.618, 10.528], [9.776, 4.956, 10.13], [6.585, 7.25, 10.087], [1.831, 5.584, 12.37], [8.34, 2.939, 5.412], [7.462, 1.465, 7.754], [3.632, 3.154, 18.964], [3.574, 2.148, 12.669], [4.489, 3.469, 12.304], [8.891, 5.61, 11.344], [0.545, 3.338, 17.094], [3.541, 6.37, 7.165], [8.438, 3.956, 7.496], [7.961, 0.049, 10.272], [2.795, 9.296, 5.842], [7.513, 2.888, 11.613], [5.598, 9.187, 6.422], [9.795, 9.982, 12.295], [0.24, 7.899, 5.976], [0.812, 9.675, 11.738], [7.739, 3.094, 22.57], [3.697, 6.604, 19.033], [2.287, 6.596, 20.444], [7.975, 0.075, 15.356], [7.738, 10.095, 22.57], [3.9, 1.341, 23.067], [8.92, 3.184, 14.898], [1.235, 6.59, 24.162], [7.782, 1.343, 24.527], [10.267, 6.592, 22.768], [10.266, 3.091, 22.77], [7.404, 2.968, 20.463], [2.529, 4.84, 24.538], [1.235, 3.09, 24.162], [1.213, 8.515, 20.155], [6.351, 4.804, 20.726], [8.867, 1.308, 20.928], [7.782, 4.842, 24.525], [6.489, 3.089, 24.156], [6.033, 2.569, 15.36], [9.152, 4.841, 23.054], [2.29, 3.151, 20.466], [4.914, 4.826, 19.216], [7.713, 9.874, 20.322], [0.089, 1.34, 24.583], [1.149, 1.412, 20.609], [9.932, 4.572, 17.121], [5.342, 1.339, 24.588], [3.527, 9.557, 15.216], [6.214, 8.286, 20.815], [1.235, 10.089, 24.163], [0.088, 4.841, 24.584], [2.488, 6.594, 22.581], [3.636, 4.852, 20.912], [10.065, 4.956, 19.318], [4.558, 10.128, 12.675], [4.919, 1.507, 18.901], [10.265, 10.09, 22.771], [1.32, 6.884, 14.897], [3.688, 1.396, 20.858], [5.013, 10.09, 22.775], [6.489, 6.589, 24.156], [2.53, 1.343, 24.539], [5.342, 8.339, 24.588], [4.99, 8.239, 19.219], [9.152, 1.34, 23.055], [9.242, 10.165, 18.979], [2.487, 3.095, 22.579], [7.74, 6.594, 22.569], [7.51, 6.608, 20.495], [6.15, 3.211, 18.824], [2.53, 8.342, 24.536], [3.901, 8.34, 23.065], [7.712, 5.884, 15.831], [2.331, 10.471, 16.596], [5.342, 4.84, 24.587], [7.781, 8.342, 24.524], [4.013, 10.07, 18.966], [2.482, 10.221, 20.389], [10.137, 1.388, 19.246], [0.088, 8.339, 24.584], [5.013, 3.09, 22.775], [10.172, 1.946, 17.14], [6.489, 10.089, 24.157], [9.153, 8.34, 23.054], [0.957, 6.424, 18.808], [8.736, 6.456, 18.787], [8.822, 8.259, 20.956], [5.014, 6.589, 22.773], [3.9, 4.84, 23.066], [2.487, 10.096, 22.58], [6.947, 8.904, 18.59], [4.804, 4.799, 16.868], [5.308, 8.102, 16.78], [3.564, 8.38, 20.916], [3.838, 1.378, 16.854], [7.892, 3.959, 16.452], [5.448, 7.966, 13.779], [8.888, 4.979, 20.959], [1.602, 3.521, 15.934], [8.916, 3.137, 19.157], [1.328, 0.06, 18.481], [7.301, 7.301, 17.276], [6.403, 1.109, 20.292], [1.109, 4.852, 20.717], [6.032, 0.482, 15.732], [0.544, 5.391, 13.962], [3.987, 7.633, 15.296], [0.374, 8.391, 18.288], [0.921, 0.312, 15.346], [9.633, 1.206, 15.224], [2.112, 8.488, 17.162], [6.156, 6.44, 18.838], [4.056, 3.444, 15.606], [9.71, 6.271, 12.578]]}, "structure_after_r2SCAN": {"cell_angstrom": [10.5, 10.5, 30.0], "elements": "O O O O O O Si O Si Si Si O O O O O Si Si Si O O O O O O Si Si Si O O O Si O O O O Si O O O O Si O O O O Si Si O O Si Si O O Si O O O O O Si Si Si Si O O O Si O O O Si O O Hf O O Hf O Hf O O O Hf O Hf O O O O Hf O Hf Hf Hf Hf O O O O O O Hf O O O Hf O Hf O O O O Hf O O Hf Hf O O O Hf O O Hf O Hf O O O Hf Hf O O O Hf Hf O O O O Hf O O O O O O Po O O O O O In O O Po Po Po Po O In O O Po O", "tags": "10111001101101000101001001100010000101111001000010001111001111100101010121112212222122111221211121121122211112112222121221122112211122122111222111111111111111111111111", "positions_angstrom": [[7.883, 2.654, 9.998], [5.072, 6.774, 6.71], [5.744, 5.817, 10.043], [8.1, 4.35, 11.998], [1.506, 8.299, 12.031], [7.881, 7.636, 6.373], [1.552, 8.604, 6.715], [5.836, 8.339, 10.921], [4.163, 5.498, 10.029], [4.148, 9.952, 6.548], [8.321, 0.078, 11.88], [3.448, 6.714, 10.846], [2.979, 3.093, 6.617], [7.078, 0.668, 17.179], [3.766, 5.393, 8.44], [9.77, 1.144, 8.804], [4.413, 2.364, 6.848], [5.748, 8.926, 12.418], [8.202, 1.289, 9.208], [3.888, 4.108, 10.832], [1.189, 4.68, 8.199], [5.832, 3.13, 6.54], [1.884, 0.33, 12.226], [2.469, 7.542, 7.58], [9.342, 5.638, 5.652], [1.934, 6.839, 11.446], [3.479, 0.613, 12.062], [9.357, 4.074, 6.098], [6.7, 7.83, 8.564], [0.802, 9.751, 7.579], [1.085, 6.613, 10.086], [0.252, 5.694, 9.06], [4.373, 0.968, 6.0], [9.897, 6.681, 8.059], [2.63, 5.498, 6.117], [8.0, 6.801, 10.666], [3.447, 0.871, 9.002], [8.245, 1.638, 12.351], [0.659, 9.807, 10.105], [5.976, 2.825, 11.786], [1.746, 3.219, 18.273], [7.42, 2.819, 6.82], [1.883, 1.278, 8.818], [4.62, 4.437, 13.444], [0.444, 3.66, 6.01], [4.423, 2.023, 8.437], [1.805, 4.212, 6.742], [0.62, 0.262, 8.818], [7.162, 9.748, 12.648], [3.784, 10.035, 8.14], [9.432, 7.019, 6.519], [6.34, 7.835, 6.987], [3.839, 0.642, 10.507], [9.761, 4.938, 10.109], [6.576, 7.203, 10.044], [1.851, 5.854, 12.738], [8.34, 2.939, 5.412], [7.462, 1.465, 7.754], [4.362, 3.057, 18.55], [3.722, 2.091, 12.691], [4.534, 3.442, 12.184], [8.883, 5.605, 11.316], [1.321, 3.248, 16.686], [3.541, 6.37, 7.165], [8.438, 3.956, 7.496], [7.966, 0.056, 10.269], [2.795, 9.296, 5.842], [7.557, 2.901, 11.564], [5.598, 9.187, 6.422], [9.834, 10.055, 12.298], [0.24, 7.899, 5.976], [0.832, 9.717, 11.692], [8.437, 2.993, 22.094], [4.445, 6.524, 18.602], [3.003, 6.508, 19.985], [8.727, 0.05, 15.006], [8.436, 9.994, 22.094], [4.598, 1.239, 22.591], [9.668, 2.947, 14.564], [1.932, 6.488, 23.686], [8.48, 1.241, 24.051], [10.964, 6.49, 22.292], [10.964, 2.99, 22.294], [8.136, 2.892, 19.988], [3.227, 4.739, 24.062], [1.933, 2.988, 23.687], [1.899, 8.365, 19.621], [7.044, 4.673, 20.272], [9.588, 1.209, 20.431], [8.48, 4.74, 24.049], [7.187, 2.988, 23.681], [6.843, 2.661, 15.075], [9.85, 4.739, 22.579], [2.998, 3.049, 20.039], [5.615, 4.736, 18.773], [8.467, 9.771, 19.846], [0.786, 1.238, 24.107], [1.847, 1.318, 20.212], [10.696, 4.441, 16.68], [6.04, 1.238, 24.112], [4.492, 9.514, 15.171], [6.936, 8.207, 20.341], [1.933, 9.988, 23.687], [0.786, 4.74, 24.108], [3.186, 6.492, 22.105], [4.322, 4.765, 20.443], [10.803, 4.834, 18.865], [4.502, 9.97, 12.586], [5.628, 1.403, 18.494], [10.963, 9.988, 22.296], [0.393, 7.373, 15.176], [4.393, 1.262, 20.362], [5.711, 9.988, 22.299], [7.187, 6.487, 23.68], [3.227, 1.242, 24.063], [6.04, 8.237, 24.112], [5.737, 8.138, 18.727], [9.85, 1.239, 22.579], [10.004, 10.037, 18.489], [3.185, 2.993, 22.104], [8.438, 6.492, 22.094], [8.252, 6.535, 20.034], [6.878, 3.122, 18.29], [3.228, 8.241, 24.061], [4.599, 8.238, 22.589], [8.428, 5.514, 15.45], [3.136, 10.428, 16.364], [6.04, 4.738, 24.112], [8.479, 8.24, 24.048], [4.718, 9.953, 18.462], [3.175, 10.082, 19.934], [10.895, 1.246, 18.802], [0.786, 8.237, 24.109], [5.711, 2.988, 22.299], [11.025, 1.82, 16.682], [7.187, 9.987, 23.681], [9.851, 8.238, 22.578], [1.726, 6.257, 18.273], [9.55, 6.393, 18.31], [9.542, 8.153, 20.473], [5.711, 6.488, 22.297], [4.598, 4.738, 22.59], [3.185, 9.994, 22.105], [7.754, 8.716, 18.126], [5.223, 4.888, 16.538], [6.031, 7.824, 16.489], [4.265, 8.29, 20.432], [4.545, 1.386, 16.521], [8.585, 3.586, 16.126], [5.65, 7.728, 13.512], [9.576, 4.847, 20.452], [2.439, 3.565, 15.593], [9.632, 3.019, 18.628], [2.085, -0.002, 18.11], [8.092, 7.087, 16.826], [7.136, 1.03, 19.824], [1.799, 4.758, 20.276], [6.823, 0.516, 15.267], [0.241, 5.712, 14.174], [4.478, 7.529, 15.265], [1.046, 8.15, 17.769], [1.823, 0.219, 14.989], [10.494, 0.993, 14.798], [2.892, 8.368, 16.779], [6.935, 6.289, 18.396], [4.59, 3.414, 15.386], [9.656, 6.377, 12.513]]}, "run_times": ["melt and quench of 2 cells with the learned potential PET-MAD, 64 runs (167 atoms): 2,156 to 4,934 s each on 4 vCPUs (AMD EPYC, Intel Xeon).", "r²SCAN relaxation, 125 runs (167 atoms): 555 to 2,486 s each on 16 vCPUs (AMD EPYC, Intel Xeon).", "HSE06 single point, 4 runs (167 atoms): 668 to 1,699 s each on 16 vCPUs (AMD EPYC, Intel Xeon)."]}